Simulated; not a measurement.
{"formula": "CrSn2F11", "space_group": "Iba2", "property": "electric field gradients and quadrupole couplings", "method": {"name": "r²SCAN+U (U = 1 eV on Cr)", "program": "dft", "known_error": "In our tests on 74 crystals, none a known magnet or with a U, 83 quadrupole couplings lay typically 10% from the measured ones, but small ones can be far off, and in four salts with nearly degenerate d orbitals Fe's Mössbauer splittings were mostly 1.6 to 3 times too large."}, "notes": ["The gradients are for atoms at rest. Vzz is the tensor's principal value of largest size. A coupling is the size of eQVzz/h, for the isotope's tabulated quadrupole moment Q (Stone, IAEA, INDC(NDS)-0833, 2021). A site's number counts its element's sites in the structure's order.", "Spin–orbit coupling is left out, which can move the gradients at and beside Sn. In our tests it moved some heavy elements' by next to nothing, and Bi's in Bi₂Se₃ by over half.", "The gradients are those of the magnetic state, whose order, uneven filling of the orbitals or slight distortion can give a site a gradient or an asymmetry that the structure's symmetry forbids. Where it makes a site's atoms differ, the largest is given. An NQR line leaves out the hyperfine field of that order, which would split it.", "The remaining notes are on the crystal's structure and ground state.", "In our tests on five chlorides and bromides, the gap in r²SCAN with a U was up to 1.5 eV too narrow. We have tested no fluoride, whose gap may be several eV too narrow.", "r²SCAN+U can choose the wrong magnetic order, or give one to a crystal that really has none."], "caution": "The crystal's structure or ground state is in some doubt; see the notes after the results.", "structure": {"cell": {"a": 7.699, "b": 8.966, "c": 9.552}, "sites": [["Cr", "4a", 0, 0, 0], ["Sn", "8c", 0.1265, 0.3143, 0.2291], ["F", "4b", 0, 0.5, 0.1473], ["F", "8c", 0.0936, 0.1174, 0.3483], ["F", "8c", 0.0971, 0.2028, 0.052], ["F", "8c", 0.1361, 0.2883, 0.7578], ["F", "8c", 0.161, 0.4191, 0.3985], ["F", "8c", 0.1822, 0.0633, 0.6221]], "relaxed_in": "r²SCAN+U (U = 1 eV on Cr)", "starting_structure": "a calculated one from the Alexandria database"}, "values": {"sites": {"Cr": {"Vzz_1e21_V_per_m2": 4.78, "asymmetry": 0.6, "Vzz_axis": "at 90° to its shortest bond (to F)", "isotope": "53Cr", "quadrupole_coupling_size_MHz": 17.3, "highest_NQR_line_MHz": 9.18}, "Sn": {"Vzz_1e21_V_per_m2": -14.5, "asymmetry": 0.35}, "F1": {"Vzz_1e21_V_per_m2": 16.2, "asymmetry": 0.42}, "F2": {"Vzz_1e21_V_per_m2": 16.1, "asymmetry": 0.12}, "F3": {"Vzz_1e21_V_per_m2": 15.9, "asymmetry": 0.33}, "F4": {"Vzz_1e21_V_per_m2": 16.8, "asymmetry": 0.12}, "F5": {"Vzz_1e21_V_per_m2": 15.6, "asymmetry": 0.1}, "F6": {"Vzz_1e21_V_per_m2": 16.6, "asymmetry": 0.15}}}, "ground_state": {"method": "r²SCAN+U", "program": "dft", "energy_above_hull_meV_per_atom": 89, "magnetic_order": "ferromagnetic", "kind_of_order_is_decided_in_this_method": false}, "notes_on_the_results": {"notes": ["By Löwdin's projections, Cr's d orbitals hold 3.95 electrons, and dxy + dx²−y² − (dxz + dyz)/2 − dz² is +0.12, with z along the axis of Vzz. These counts move charge from anions to cations, so they compare only between sites with like neighbours, and to about 0.03 electron. A positive imbalance makes Vzz more positive, but uneven p orbitals, which aren't counted, often outweigh it.", "The remaining notes are on the crystal's structure and ground state.", "The crystal's relaxation moved far from the starting structure.", "The crystal's relaxation began in space group Ibam with 28 atoms in the primitive cell, and didn't keep that symmetry.", "The magnetic order is undecided, since the lowest states are too close to rank with confidence.", "The gap depends on the order: in r²SCAN+U and on the same k-points, another state, with opposed spins and no net moment, has a gap that is 0.13 eV wider."]}, "run_times": {"this_property": ["r²SCAN+U single point with electric field gradients (28 atoms, 128 k-points, spin-polarised): 62 s on 16 vCPUs (AMD EPYC).", "r²SCAN+U single point (28 atoms, 128 k-points, spin-polarised): 60 s on 16 vCPUs (AMD EPYC).", "Together these used 33 vCPU-minutes."]}}